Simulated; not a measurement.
{"formula": "K3CdBr5", "space_group": "I4/mcm", "property": "Bader charges", "method": {"name": "r²SCAN+rVV10, with Bader's analysis of the density", "program": "our DFT code", "known_error": "In our tests on over 100 crystals, our DFT code's and VASP's mean charges of an element differed by 0.01 e in the median, and by about 0.3 e at most, in perchlorates, where our DFT code's match a calculation with all the electrons."}, "notes": ["Sites are numbered by element in the order of the structure's list, and are given only where an element's atoms differ by 0.05 e or more.", "A Bader charge is not an oxidation state: in a salt it's usually smaller, and in an alloy it also counts how the atoms share the space.", "Our own script averages the atoms' charges, and gives any maximum of the density on a bond between two like atoms of a non-metal or metalloid to those atoms.", "The remaining notes are on the crystal's structure and ground state.", "The gap of a halide in r²SCAN+rVV10 is typically 25 to 35% too narrow, by our tests."], "structure": {"cell": {"a": 8.643, "c": 15.572}, "sites": [["K", "4a", 0, 0, 0.25], ["K", "8h", 0.1519, 0.6519, 0], ["Cd", "4b", 0, 0.5, 0.25], ["Br", "4c", 0, 0, 0], ["Br", "16l", 0.1631, 0.6631, 0.3552]], "relaxed_in": "r²SCAN+rVV10", "starting_structure": "a calculated one from the Alexandria database"}, "values": {"mean_charges_e": {"K": 0.86, "Cd": 1.0, "Br": -0.71}, "charges_of_unlike_sites_e": {"Br1": -0.83, "Br2": -0.68}, "mean_basin_volumes_Å3": {"K": 22.1, "Cd": 20.1, "Br": 40.9}}, "ground_state": {"method": "r²SCAN+rVV10", "program": "our DFT code", "energy_above_hull_meV_per_atom": 47, "magnetic_order": "none"}, "run_times": {"this_property": ["Our DFT code, r²SCAN+rVV10 single point with Bader charges (18 atoms, 75 k-points): 51 s on 4 vCPUs (Intel Xeon)."]}}